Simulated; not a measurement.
{"step": "SiI2* → SiI* + I*", "face": "Mo₅Si₃(110)", "about": "Part of a network of reactions for the thermal atomic layer deposition of Mo5Si3 on itself. The slab was cut from the crystal at rev-vdW-DF2's lattice (a = 9.661, c = 4.905 Å), and is 6.8 Å thick, with its lowest 39% of atoms held and Si outermost. In rev-vdW-DF2 it had the lowest surface energy of 18 endings of 3 low-index faces that aren't polar, each in its smallest cell, at chemical potentials midway between those of the film's equilibria with its two neighbouring solids. In rev-vdW-DF2's tests of this slab with Cl, CO and an adatom, a finer k-mesh than the energies' moved an energy of adsorption by up to 0.01 eV (0.7%), a wider cell (where the site was the same) by 0.010 eV (0.5%), and more held layers by 0.11 eV (5.8%), where the percentages are of those energies' mean size.", "method": "Plane-wave PAW DFT in our DFT code. rev-vdW-DF2 made the structures and vibrations, from starts that learned potentials proposed, and r²SCAN+rVV10, optB88-vdW and RPBE are single points on those structures. optB88-vdW is close kin to rev-vdW-DF2, so their agreement shows little, and RPBE has no dispersion, so it binds large fragments too weakly. A star marks what is adsorbed. Each fragment is alone in its cell on a clean face, where a film that grows is crowded and rough. Energies are electronic, with no zero-point energy unless they say so. The slab is Mo30Si24, with its lowest 21 atoms held, in a cell of 1.01 nm² by 22.5 Å, with a dipole correction. Its k-mesh is 2×2 shifted for structures and 3×3 for energies, which are extrapolated from a Gaussian smearing of 0.2 eV. Each energy had a search for lower electronic states. rev-vdW-DF2's also tested for a magnet, and the other methods have spin only where it found one. Wavenumbers are with the slab held still, so by the reduced mass the stretch of a bond to one of its atoms is too low, by up to about half where that atom is much the lighter. Reactants and products are each at their lowest found, and apart, from runs that aren't among those timed here. Free molecules and solids were relaxed in rev-vdW-DF2 too, in cells and meshes of their own, and each method has one cutoff for them and the slab. Atoms count as bonded within 1.22 times the sum of their covalent radii plus 0.1 Å, and hollows of different stacking aren't told apart.", "search": "The learned potential PET-MAD began 18 scans and 40 guesses with the bonds half made, and refined the lowest, which it also tried at 24 other places. Another learned potential climbed from 32 copies of the lowest tops. DFT tried 2 of the lowest paths, and a lower one may exist. Moves between sites and conformers are taken to be faster than the step. One calculator jumped between all these structures, which is the likely cause of any warning on its trajectory's energy.", "known_errors": ["Against 15 barriers of small molecules on Ru, Rh, Ir and NiAl, derived from measurements (three are those of functionals that match molecular beams, one of them RPBE), the mean absolute error was 0.41 eV (46% of the mean size) in rev-vdW-DF2, 0.50 (55%) in r²SCAN+rVV10, 0.35 (39%) in optB88-vdW and 0.16 (18%) in RPBE. On average rev-vdW-DF2 put the 7 from the gas 0.56 eV (77%) too low, the 5 splittings on the surface 0.29 eV (31%) too low and the 3 recombinations 0.28 eV (22%) too high. In rev-vdW-DF2, 29 differences between them of over 0.2 eV (0.87 on average) were 58% off, and 86% had the right sign. So rev-vdW-DF2 missed our pass mark (0.2 eV and 25%, with differences under 50% off and 85% right in sign). RPBE met it. Trends between faces are barely tested. No measured case had a halogen, a precursor or a large ligand, or was on Mo or a silicide.", "A random 162 steps were searched again on PET-MAD alone, about three times as hard and from another seed. In rev-vdW-DF2 its top was over 0.1 eV lower (about 14% of a typical barrier) in 24, and that much higher in 11. Only 10 of the lower ones were converged saddles that lead to the products, and those were at most 0.5 eV lower.", "As a test of the program alone, VASP made r²SCAN+rVV10 single points on the same structures for 1099 steps of smaller fragments without spin. Its barriers differed from our DFT code's by a mean 0.004 eV (0.6% of their mean size), and by at most 0.03."], "outcome": "The top is a saddle that was converged on DFT's forces, with a negative curvature along its mode. DFT relaxations from its two sides gave the structures before and after it. Those could stop at 0.05 eV/Å, so either may be a shelf and no true minimum.", "top_above_the_reactants_eV": {"rev-vdW-DF2": 0.3, "r²SCAN+rVV10": 0.34, "optB88-vdW": 0.32, "RPBE": 0.31, "range": "0.04 eV, 13% of their mean size (0.04 eV without RPBE)"}, "top_above_the_free_molecule_eV": {"rev-vdW-DF2": -2.52, "r²SCAN+rVV10": -2.79, "optB88-vdW": -2.49, "RPBE": -1.52, "range": "1.27 eV, 55% of their mean size (0.30 eV without RPBE)", "signs": "agree"}, "reaction_energy_eV": {"rev-vdW-DF2": -0.65, "r²SCAN+rVV10": -0.7, "optB88-vdW": -0.6, "RPBE": -0.59, "range": "0.11 eV, 17% of their mean size (0.10 eV without RPBE)", "signs": "agree"}, "rates": {"about": "By transition-state theory, at kT/h over the highest in free energy of the top and the two sides, with no tunnelling, diffusion or count of equivalent paths. Where two fragments meet, a constant is per site, and is to be multiplied by both coverages. The adsorbate's atoms vibrate harmonically on a rigid slab, with imaginary modes and those under 50 cm⁻¹ raised to that, which understates the entropy of what is loosely bound.", "°C": [200, 300, 400], "forward": {"rev-vdW-DF2_zero_point_change_to_the_top_eV": -0.01, "rev-vdW-DF2_prefactor_over_the_top_at_300_°C_per_s": "2.2e+12", "log10_rate_constant_per_s": {"rev-vdW-DF2": [9.2, 9.8, 10.2], "r²SCAN+rVV10": [8.8, 9.5, 9.9], "optB88-vdW": [9.0, 9.6, 10.0], "RPBE": [9.1, 9.7, 10.1], "range": [0.4, 0.3, 0.3], "range_without_RPBE": [0.4, 0.3, 0.3]}}, "backward": {"rev-vdW-DF2_zero_point_change_to_the_top_eV": -0.01, "rev-vdW-DF2_prefactor_over_the_top_at_300_°C_per_s": "3.5e+12", "log10_rate_constant_per_s": {"rev-vdW-DF2": [2.5, 4.3, 5.5], "r²SCAN+rVV10": [1.6, 3.5, 4.9], "optB88-vdW": [2.8, 4.5, 5.7], "RPBE": [3.0, 4.7, 5.9], "range": [1.4, 1.2, 1.0], "range_without_RPBE": [1.2, 1.0, 0.8]}}, "from_the_gas": {"about": "Of an ideal gas that is trapped at every collision, and then either leaves or takes this step, on 15 sites a nm².", "collisions_per_site_and_s_at_10_Pa": [4800.0, 4400.0, 4000.0], "log10_chance_per_collision": {"rev-vdW-DF2": [0.0, 0.0, 0.0], "r²SCAN+rVV10": [0.0, 0.0, 0.0], "optB88-vdW": [0.0, 0.0, 0.0], "RPBE": [0.0, 0.0, 0.0], "range": [0.0, 0.0, 0.0], "range_without_RPBE": [0.0, 0.0, 0.0]}}}, "in_rev-vdW-DF2": {"apart": {"SiI2*": "Si to 2 Mo", "I*": "I to 2 Mo", "SiI*": "Si to 2 Mo and 1 Si"}, "along_the_path": {"before": {"eV_against_the_top_on_the_structures_mesh": -0.28, "parting_Si2–I3_Å": 2.52, "bonded": "Si to 2 Mo"}, "top": {"eV_against_the_top_on_the_structures_mesh": 0.0, "parting_Si2–I3_Å": 2.77, "bonded": "Si to 2 Mo and 1 Si; I to 1 Si"}, "after": {"eV_against_the_top_on_the_structures_mesh": -0.87, "parting_Si2–I3_Å": 4.65, "bonded": "Si to 2 Mo and 1 Si; I to 2 Mo"}}, "at_the_top": {"bonds_to_the_slab_Å": {"Si2–Mo(s)": [2.48, 2.48], "Si2–Si(s)": [2.88], "I3–Si(s)": [3.1]}, "own_bonds_Å": {"I1–Si2": 2.48, "Si2–I3": 2.77}, "bader_charge_e": -0.32, "bader_charges_e": {"I1": -0.44, "Si2": 0.48, "I3": -0.35}, "work_function_eV": {"clean": 4.92, "with_it": 5.11}, "d_band_centre_of_the_bonded_atoms_when_clean_eV": -0.32, "largest_move_of_a_slab_atom_Å": 0.17, "wavenumbers_cm-1": "39i 25 37 45 68 96 200 231 409", "structure_Å": "I1 0.00 0.00 3.33; Si2 -0.81 0.75 1.11; I3 -2.75 2.54 1.95; Si(s) -2.19 2.04 -1.06; Mo(s) 0.51 1.44 -0.87; Mo(s) -1.40 -0.62 -0.87"}}, "notes": ["No barrier was sought between the gas and its adsorbed state."], "run_times": ["a search for a fragment's poses with the learned potential PET-MAD (57 atoms): 414 s on 16 vCPUs (Intel Xeon).", "a search for a step's saddles with the learned potential PET-MAD (57 atoms): 659 s on 16 vCPUs (Intel Xeon).", "rev-vdW-DF2 search for a saddle and its ends in our DFT code, with the learned potential PET-MAD choosing the steps (57 atoms): 492 s on 16 vCPUs (AMD EPYC).", "rev-vdW-DF2 relaxation of a slab in our DFT code (54 atoms): 20 s on 16 vCPUs (AMD EPYC).", "rev-vdW-DF2 single point on a slab in our DFT code, with a search for lower electronic states, 3 runs (54 to 57 atoms): 14 to 134 s each on 16 vCPUs (AMD EPYC, Intel Xeon).", "r²SCAN+rVV10 single point on a slab in our DFT code, with a search for lower electronic states, 2 runs (54 to 57 atoms): 56 to 105 s each on 16 vCPUs (AMD EPYC, Intel Xeon).", "optB88-vdW single point on a slab in our DFT code, with a search for lower electronic states, 2 runs (54 to 57 atoms): 19 to 62 s each on 16 vCPUs (AMD EPYC, Intel Xeon).", "RPBE single point on a slab in our DFT code, with a search for lower electronic states, 2 runs (54 to 57 atoms): 16 to 44 s each on 16 vCPUs (AMD EPYC, Intel Xeon).", "searches for saddles and their ends with a learned potential, and not DFT (57 atoms): 14 s on one shared H100.", "rev-vdW-DF2 force constants of an adsorbate by finite differences in our DFT code (57 atoms): 150 s on 16 vCPUs (Intel Xeon)."]}